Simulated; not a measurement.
{"step": "Al(CH3CH(CH2)CH3)F2* → Al(CH3CH(CH2)CH3)F* + F*", "abbreviations": {"CH3CH(CH2)CH3": "isobutyl, C4H9"}, "face": "RuAl(110)", "about": "Part of a network of reactions for the thermal atomic layer deposition of RuAl on itself. The slab was cut from the crystal at rev-vdW-DF2's lattice (a = 2.993 Å), and is 6.3 Å thick, with its lowest 50% of atoms held and Al and Ru outermost. In rev-vdW-DF2 its surface energy is 42% above that of the lowest face that was tried, (100), at chemical potentials midway between those of the film's equilibria with its two neighbouring solids. In rev-vdW-DF2's tests of this slab with Cl, CO and an adatom, a finer k-mesh than the energies' moved an energy of adsorption by up to 0.007 eV (0.4%), a wider cell (where the site was the same) by 0.01 eV (0.6%), and more held layers by 0.05 eV (2.7%), where the percentages are of those energies' mean size. The clean slab has no moment in rev-vdW-DF2, but r²SCAN+rVV10 has a magnetic state that is 1 meV an atom lower, which isn't used.", "method": "Plane-wave PAW DFT in our DFT code. rev-vdW-DF2 made the structures and vibrations, from starts that learned potentials proposed, and r²SCAN+rVV10, optB88-vdW and RPBE are single points on those structures. optB88-vdW is close kin to rev-vdW-DF2, so their agreement shows little, and RPBE has no dispersion, so it binds large fragments too weakly. A star marks what is adsorbed. Each fragment is alone in its cell on a clean face, where a film that grows is crowded and rough. Energies are electronic, with no zero-point energy unless they say so. The slab is Al32Ru32, with its lowest 32 atoms held, in a cell of 1.01 nm² by 25 Å, with a dipole correction. Its k-mesh is 2×2 shifted for structures and 3×3 for energies, which are extrapolated from a Gaussian smearing of 0.2 eV. Each energy had a search for lower electronic states. rev-vdW-DF2's also tested for a magnet, and the other methods have spin only where it found one. Wavenumbers are with the slab held still, so by the reduced mass the stretch of a bond to one of its atoms is too low, by up to about half where that atom is much the lighter. Reactants and products are each at their lowest found, and apart, from runs that aren't among those timed here. Free molecules and solids were relaxed in rev-vdW-DF2 too, in cells and meshes of their own, and each method has one cutoff for them and the slab. Atoms count as bonded within 1.22 times the sum of their covalent radii plus 0.1 Å, and hollows of different stacking aren't told apart.", "search": "The learned potential PET-MAD began 18 scans and 40 guesses with the bonds half made, and refined the lowest, which it also tried at 24 other places. Another learned potential climbed from 32 copies of the lowest tops. DFT tried 2 of the lowest paths, and a lower one may exist. Moves between sites and conformers are taken to be faster than the step. One calculator jumped between all these structures, which is the likely cause of any warning on its trajectory's energy.", "known_errors": ["Against 15 barriers of small molecules on Ru, Rh, Ir and NiAl, derived from measurements (three are those of functionals that match molecular beams, one of them RPBE), the mean absolute error was 0.41 eV (46% of the mean size) in rev-vdW-DF2, 0.50 (55%) in r²SCAN+rVV10, 0.35 (39%) in optB88-vdW and 0.16 (18%) in RPBE. On average rev-vdW-DF2 put the 7 from the gas 0.56 eV (77%) too low, the 5 splittings on the surface 0.29 eV (31%) too low and the 3 recombinations 0.28 eV (22%) too high. In rev-vdW-DF2, 29 differences between them of over 0.2 eV (0.87 on average) were 58% off, and 86% had the right sign. So rev-vdW-DF2 missed our pass mark (0.2 eV and 25%, with differences under 50% off and 85% right in sign). RPBE met it. Trends between faces are barely tested. No measured case had a halogen, a precursor or a large ligand, or was on Mo or a silicide.", "In all 26 whole reactions that were checked against tabulated enthalpies (of metal halides, carbonyls and RuO₄), all four methods put the way from the gaseous precursor to the film too far uphill, by a mean 1.6 to 1.9 eV a molecule (47% to 57% of the mean size). Their spread doesn't show this error, and how it's shared among the steps is unknown.", "A random 162 steps were searched again on PET-MAD alone, about three times as hard and from another seed. In rev-vdW-DF2 its top was over 0.1 eV lower (about 14% of a typical barrier) in 24, and that much higher in 11. Only 10 of the lower ones were converged saddles that lead to the products, and those were at most 0.5 eV lower.", "As a test of the program alone, VASP made r²SCAN+rVV10 single points on the same structures for 1099 steps of smaller fragments without spin. Its barriers differed from our DFT code's by a mean 0.004 eV (0.6% of their mean size), and by at most 0.03."], "outcome": "The top is a saddle that was converged on DFT's forces, with a negative curvature along its mode. DFT relaxations from its two sides gave the structures before and after it. Those could stop at 0.05 eV/Å, so either may be a shelf and no true minimum.", "top_above_the_reactants_eV": {"rev-vdW-DF2": 0.42, "r²SCAN+rVV10": 0.37, "optB88-vdW": 0.45, "RPBE": 0.53, "range": "0.16 eV, 36% of their mean size (0.08 eV without RPBE)"}, "top_above_the_free_molecule_eV": {"rev-vdW-DF2": -1.48, "r²SCAN+rVV10": -1.84, "optB88-vdW": -1.45, "RPBE": -0.1, "range": "1.74 eV, 143% of their mean size (0.39 eV without RPBE)", "signs": "agree"}, "reaction_energy_eV": {"rev-vdW-DF2": 0.54, "r²SCAN+rVV10": 0.55, "optB88-vdW": 0.57, "RPBE": 0.6, "range": "0.06 eV, 11% of their mean size (0.03 eV without RPBE)", "signs": "agree"}, "rates": {"about": "By transition-state theory, at kT/h over the highest in free energy of the top and the two sides, with no tunnelling, diffusion or count of equivalent paths. Where two fragments meet, a constant is per site, and is to be multiplied by both coverages. The adsorbate's atoms vibrate harmonically on a rigid slab, with imaginary modes and those under 50 cm⁻¹ raised to that, which understates the entropy of what is loosely bound.", "°C": [200, 300, 400], "forward": {"rev-vdW-DF2_zero_point_change_to_the_top_eV": -0.02, "rev-vdW-DF2_prefactor_over_the_top_at_300_°C_per_s": "2.4e+12", "log10_rate_constant_per_s": {"rev-vdW-DF2": [7.1, 8.2, 8.9], "r²SCAN+rVV10": [7.0, 8.1, 8.9], "optB88-vdW": [6.7, 7.9, 8.7], "RPBE": [6.4, 7.6, 8.5], "range": [0.7, 0.6, 0.4], "range_without_RPBE": [0.4, 0.3, 0.2]}}, "backward": "In every method its free energy only falls, so it's at the theory's ceiling of kT/h, about 1e13 per s.", "from_the_gas": {"about": "Of an ideal gas that is trapped at every collision, and then either leaves or takes this step, on 15 sites a nm².", "collisions_per_site_and_s_at_10_Pa": [7300.0, 6600.0, 6100.0], "log10_chance_per_collision": {"rev-vdW-DF2": [0.0, 0.0, 0.0], "r²SCAN+rVV10": [0.0, 0.0, 0.0], "optB88-vdW": [0.0, 0.0, 0.0], "RPBE": [-4.8, -4.7, -4.6], "range": [4.8, 4.7, 4.6], "range_without_RPBE": [0.0, 0.0, 0.0]}}}, "in_rev-vdW-DF2": {"apart": {"Al(CH3CH(CH2)CH3)F2*": "Al to 2 Al and 2 Ru; C to 1 Ru; H to 1 Ru", "Al(CH3CH(CH2)CH3)F*": "Al to 2 Al and 2 Ru; C to 1 Ru", "F*": "F to 2 Al"}, "along_the_path": {"before": {"eV_against_the_top_on_the_structures_mesh": -0.47, "parting_Al1–F15_Å": 1.81, "bonded": "Al to 2 Al and 2 Ru; C to 1 Ru; H to 1 Ru; F to 1 Al"}, "top": {"eV_against_the_top_on_the_structures_mesh": 0.0, "parting_Al1–F15_Å": 2.79, "bonded": "Al to 2 Al and 2 Ru; C to 1 Ru; H to 1 Ru; F to 1 Al"}, "after": {"eV_against_the_top_on_the_structures_mesh": -0.02, "parting_Al1–F15_Å": 3.16, "bonded": "Al to 2 Al and 2 Ru; C to 1 Ru; H to 1 Ru; F to 1 Al"}}, "at_the_top": {"bonds_to_the_slab_Å": {"Al1–Ru(s)": [2.43, 2.48], "Al1–Al(s)": [2.81, 2.82], "C2–Ru(s)": [2.31], "H6–Ru(s)": [1.96], "F15–Al(s)": [1.78]}, "own_bonds_Å": {"Al1–C2": 2.39, "C2–C5": 1.54, "C5–H6": 1.15, "C5–C7": 1.52, "C5–C11": 1.53, "Al1–F16": 1.67}, "bader_charge_e": -0.16, "bader_charges_e": {"Al1": 1.97, "C2": -0.36, "C5": 0.08, "C7": 0.02, "C11": 0.02, "F15": -0.87, "F16": -0.88}, "work_function_eV": {"clean": 4.91, "with_it": 4.96}, "d_band_centre_of_the_bonded_atoms_when_clean_eV": -0.83, "largest_move_of_a_slab_atom_Å": 0.19, "wavenumbers_cm-1": "87i 38 60 73 86 108 112 162 178 192 203 221 231 262 302 377 409 446 519 669 798 809 858 921 939 1010 1044 1114 1150 1218 1246 1269 1345 1366 1405 1422 1429 1440 1447 2390 2787 2867 2921 2927 2980 2995 3005 3008", "structure_Å": "Al1 0.00 0.00 1.93; C2 -0.69 -2.26 2.26; H3 -0.33 -1.68 3.15; H4 0.11 -3.02 2.20; C5 -1.98 -2.94 2.77; H6 -2.54 -3.46 1.91; C7 -2.97 -1.96 3.39; H8 -3.90 -2.46 3.67; H9 -2.53 -1.51 4.30; H10 -3.22 -1.13 2.71; C11 -1.64 -4.07 3.75; H12 -1.13 -3.66 4.63; H13 -0.97 -4.81 3.28; H14 -2.55 -4.59 4.08; F15 2.23 -1.65 1.69; F16 -0.03 0.52 3.52; Al(s) -1.70 1.12 -0.03; Al(s) 1.68 -1.24 0.05; Ru(s) 0.92 1.24 -0.01; Ru(s) -0.91 -1.37 0.14; Ru(s) -2.54 -3.76 -0.02"}}, "notes": ["No barrier was sought between the gas and its adsorbed state.", "In rev-vdW-DF2, r²SCAN+rVV10, optB88-vdW, RPBE the top lies below the reactants or the products, so the barrier is only the rise to the higher of those."], "run_times": ["a search for a fragment's poses with the learned potential PET-MAD (80 atoms): 695 s on 16 vCPUs (Intel Xeon).", "a search for a step's saddles with the learned potential PET-MAD (80 atoms): 427 s on 16 vCPUs (AMD EPYC).", "rev-vdW-DF2 search for a saddle and its ends in our DFT code, with the learned potential PET-MAD choosing the steps (80 atoms): 794 s on 16 vCPUs (Intel Xeon).", "rev-vdW-DF2 relaxation of a slab in our DFT code (64 atoms): 22 s on 16 vCPUs (AMD EPYC).", "rev-vdW-DF2 single point on a slab in our DFT code, with a search for lower electronic states, 3 runs (64 to 80 atoms): 15 to 615 s each on 16 vCPUs (AMD EPYC, Intel Xeon).", "r²SCAN+rVV10 single point on a slab in our DFT code, with a search for lower electronic states, 2 runs (64 to 80 atoms): 112 to 202 s each on 16 vCPUs (AMD EPYC, Intel Xeon).", "optB88-vdW single point on a slab in our DFT code, with a search for lower electronic states, 2 runs (64 to 80 atoms): 29 to 78 s each on 16 vCPUs (AMD EPYC, Intel Xeon).", "RPBE single point on a slab in our DFT code, with a search for lower electronic states, 2 runs (64 to 80 atoms): 24 to 35 s each on 16 vCPUs (AMD EPYC).", "searches for saddles and their ends with a learned potential, and not DFT (80 atoms): 10 s on one shared H100.", "rev-vdW-DF2 force constants of an adsorbate by finite differences in our DFT code, 3 runs (80 atoms): 328 to 728 s each on 16 vCPUs (AMD EPYC, Intel Xeon)."]}